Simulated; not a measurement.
{"formula": "CdSe", "space_group": "F-43m", "property": "relaxed structure and ground state", "method": {"name": "revPBE", "program": "dft", "in_general": "The crystal is relaxed with density functional theory in a plane-wave PAW code, using revPBE, a GGA functional, with spin. DFT starts from a learned potential's guess (PET-MAD or PET-OMat) where that lies near the starting structure, and from the starting structure too where the guess goes far. A few collinear magnetic orders are tried wherever a moment survives, and the relaxation keeps the starting symmetry unless such an order lowers it. All this is at 0 K, for perfectly ordered crystals, without zero-point energy, spin–orbit coupling, a Hubbard U or long-range dispersion forces."}, "structure": {"cell": {"a": 6.26}, "sites": [["Cd", "4a", 0, 0, 0], ["Se", "4c", 0.25, 0.25, 0.25]], "relaxed_in": "revPBE", "starting_structure": "a calculated one from the Materials Project", "before_relaxation": {"space_group": "F-43m", "cell": {"a": 6.141}, "sites": [["Cd", "4a", 0, 0, 0], ["Se", "4c", 0.25, 0.25, 0.25]]}}, "values": {"volume_Å3_per_atom": 30.67, "density_g_per_cm3": 5.18, "formation_energy_eV_per_atom": -0.627, "band_gap_eV": 0.56, "least_direct_gap_eV": 0.56, "magnetic_order": "none"}, "notes_on_the_results": {"notes": ["Relaxed CdSe: space group F-43m, 2 atoms in the primitive cell, 30.67 Å³ per atom, 5.18 g/cm³", "Neighbours: Cd has 4 Se at 2.71 Å [CdSe₄ tetrahedron]. Se has 4 Cd at 2.71 Å.", "Formation energy: −0.627 eV per atom, from hcp Cd (space group P6_3/mmc) and trigonal Se (space group P3_121).", "Magnetism: no moments survive from a start with parallel spins.", "Band gap (revPBE): 0.56 eV, direct, at Γ."]}, "run_times": {"this_calculation": ["revPBE single point, 3 runs (2 atoms): from 4 s (12×12×12 k-mesh) to 5 s (6×6×6 k-mesh, spin-polarised) on 4 vCPUs (AMD EPYC), summing to 13 s.", "revPBE relaxation (2 atoms, 7×7×7 k-mesh, 5 steps): 6 s on 4 vCPUs (AMD EPYC).", "revPBE single point with band energies, 2 runs (2 atoms, 7×7×7 k-mesh): 3 s (bands at 2 k-points) and 4 s (bands at 72 k-points) on 4 vCPUs (AMD EPYC).", "Together these used 1.7 vCPU-minutes."]}}